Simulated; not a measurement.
{"formula": "Mg2SiO4", "space_group": "P-3m1", "property": "lattice thermal conductivity", "of": {"temperature_K": 600}, "method": {"name": "the phonons' Boltzmann equation with three-phonon, four-phonon and isotope scattering, and wave-like tunnelling between branches, on forces from r²SCAN", "program": "The DFT code, phono3py 4.13 and FourPhonon 1.3, with our own scripts for the force constants", "known_error": "In our test of r²SCAN near 300 K on 44 crystals that are bonded in three dimensions, it lay typically 13% above single crystals' measured values and 50% above polycrystals', and one in ten was off by a factor of 2."}, "notes": ["The crystal is taken as perfectly ordered, and any mixing of its elements on one kind of site, as in a solid solution, would usually lower the conductivity, and greatly if their masses differ widely.", "The conductivity is a mean over directions, for the perfect lattice as it is at 0 K, whether or not that survives to this temperature.", "The force constants were fitted to the forces in 86 randomly displaced supercells, with Born charges found by perturbation theory with r²SCAN.", "The strongest bonds set the cubic forces' share, which says little of a loosely held atom.", "The carriers' medians are weighted by the heat that each mode carries, and that of the free path needn't be the product of the other two. These medians follow whichever modes still carry the heat, so more scattering can raise them.", "The carriers' speed along a direction is only its part that way, and the figures that name no direction are of the mean.", "Branches are counted from the lowest at each wavevector.", "The phonons' mesh has 441 wavevectors, and a listed mode's share of the heat is that of all its equivalent wavevectors together. The modes nearest Γ also stand for the longer waves that the mesh misses, so their shares, and those of the lowest frequencies, depend on the mesh.", "Tunnelling between branches is in the conductivity, and is left out of the shares of the heat and of the medians.", "The grains' walls are taken to scatter every phonon. The values by axis within one grain have the bulk crystal's tunnelling.", "An element's sites are numbered in the order in which the structure lists them.", "Wavevectors q are in the reciprocal axes of the conventional cell.", "The remaining notes are on the crystal's structure and ground state.", "A real form can lie above another if it is made at high pressure or temperature. DFT can also misrank two forms, as r²SCAN puts rutile above anatase, and hcp Co above bcc.", "The gap in r²SCAN is typically 20 to 30% too narrow, by our tests."], "values": {"conductivity_W_per_m_K": 4.8, "conductivity_by_axis_W_per_m_K": {"a": 3.4, "b": 3.4, "c": 7.5}, "isotopically_pure_conductivity_W_per_m_K": 4.8, "conductivity_in_100_nm_grains_W_per_m_K": 4.2, "conductivity_by_axis_within_one_100_nm_grain_W_per_m_K": {"a": 3.1, "b": 3.1, "c": 6.4}, "frequency_below_which_heat_is_carried_in_100_nm_grains_cm-1": {"50%": 152, "90%": 469}, "percent_of_heat_by_the_lowest_three_branches_in_100_nm_grains": 59, "lattice_thermal_diffusivity_mm2_per_s": 1.4, "isochoric_heat_capacity_MJ_per_m3_K": 3.52, "heat_carriers": {"median_free_path_nm": 6.4, "median_speed_km_per_s": 4.6, "median_lifetime_ps": 1.4, "percent_of_heat_capacity_that_carries_half_the_heat": 1.6}, "heat_carriers_along_the_best_direction": {"median_speed_km_per_s": 4.0, "median_lifetime_ps": 1.5, "percent_of_heat_capacity_that_carries_half_the_heat": 0.97}, "heat_carriers_along_the_worst_direction": {"median_speed_km_per_s": 2.5, "median_lifetime_ps": 1.4, "percent_of_heat_capacity_that_carries_half_the_heat": 1.1}, "frequency_below_which_heat_is_carried_cm-1": {"50%": 135, "90%": 428}, "percent_of_heat_by_frequency_cm-1": {"0 to 100": 32, "100 to 200": 39, "200 to 300": 12, "300 to 400": 5, "400 to 500": 3, "500 to 600": 1, "600 to 700": 0, "700 to 800": 0, "800 to 900": 2, "over 900": 4}, "percent_of_heat_by_branch": {"1": 15, "2": 25, "3": 23, "4": 6, "5": 4, "6": 2, "7 to 42": 25}, "modes_that_carry_the_most_heat": [{"branch": 3, "at": "q = (0, 0, 1/9)", "equivalent_wavevectors": 2, "frequency_cm-1": 82, "speed_km_per_s": 10, "lifetime_ps": 12, "percent_of_heat": 6.6}, {"branch": 3, "at": "q = (1/7, 0, 1/9)", "equivalent_wavevectors": 6, "frequency_cm-1": 108, "speed_km_per_s": 8.9, "lifetime_ps": 3.3, "percent_of_heat": 3.9}, {"branch": 3, "at": "q = (1/7, 0, 0)", "equivalent_wavevectors": 6, "frequency_cm-1": 70, "speed_km_per_s": 7.5, "lifetime_ps": 3.2, "percent_of_heat": 3.2}, {"branch": 3, "at": "q = (0, 1/7, 1/9)", "equivalent_wavevectors": 6, "frequency_cm-1": 103, "speed_km_per_s": 8.9, "lifetime_ps": 2.4, "percent_of_heat": 2.8}, {"branch": 2, "at": "q = (1/7, 0, 0)", "equivalent_wavevectors": 6, "frequency_cm-1": 47, "speed_km_per_s": 5.1, "lifetime_ps": 5.5, "percent_of_heat": 2.6}, {"branch": 2, "at": "q = (1/7, 0, 1/9)", "equivalent_wavevectors": 6, "frequency_cm-1": 65, "speed_km_per_s": 5.3, "lifetime_ps": 5.6, "percent_of_heat": 2.3}, {"branch": 1, "at": "q = (0, 1/7, 1/9)", "equivalent_wavevectors": 6, "frequency_cm-1": 59, "speed_km_per_s": 5.0, "lifetime_ps": 6.0, "percent_of_heat": 2.2}, {"branch": 2, "at": "q = (0, 1/7, 1/9)", "equivalent_wavevectors": 6, "frequency_cm-1": 64, "speed_km_per_s": 5.2, "lifetime_ps": 4.5, "percent_of_heat": 1.8}], "heat_capacity_weighted_anharmonic_linewidth_percent_of_frequency": 3.1, "cubic_forces_at_classical_thermal_displacements_percent_of_harmonic": 19, "four_phonon_percent_of_heat_carrying_phonons_scattering": 13, "tunnelling_percent_of_conductivity": 15}, "structure": {"cell": {"a": 5.939, "c": 4.777}, "sites": [["Mg", "1a", 0, 0, 0], ["Mg", "3f", 0.5, 0, 0.5], ["Si", "2d", "1/3", "2/3", 0.073], ["O", "2d", "1/3", "2/3", 0.735], ["O", "6i", 0.1884, 0.8116, 0.2232]], "relaxed_in": "r²SCAN", "starting_structure": "a calculated one from the Materials Project"}, "ground_state": {"method": "r²SCAN", "program": "dft", "energy_above_hull_meV_per_atom": 66, "magnetic_order": "none"}, "notes_on_the_results": {"notes": ["The conductivity would be 14% higher without four-phonon scattering, and 1% higher in the relaxation-time approximation.", "Our own correction for the longest sound waves, which phono3py's mesh samples poorly, gives 10% of the conductivity.", "Tunnelling isn't calculated again for the mean values without four-phonon scattering, with one isotope of each element and in grains, but is held at 0.69 W/(m K).", "By the fitted force constants, the lowest optical mode at Γ is 154 cm⁻¹, moving the atoms mostly perpendicular to c, with 86% of its kinetic energy on Mg (86% on Mg2) and 14% on O (14% on O2); and the lowest mode of the waves that double the cell, at M, is 96 cm⁻¹, moving the atoms mostly perpendicular to c, with 48% of its kinetic energy on O (35% on O2 and 13% on O1), 32% on Mg (32% on Mg2) and 20% on Si.", "A separate calculation of its harmonic spectrum, by frozen waves, found no imaginary mode at its own wavevectors.", "The remaining notes are on the crystal's structure and ground state.", "The crystal lies 66 meV per atom above another structure of this formula, a measured one (COD 9014297) in space group Pnma."]}, "run_times": {"this_property": ["Drawing of randomly displaced supercells: 1 s on 4 vCPUs (AMD EPYC).", "r²SCAN single point, 56 runs: from 9 s (42 atoms, 6 k-points) to 24 s (56 atoms, 2×2×2 k-mesh) on 4 vCPUs (AMD EPYC), summing to 16 min.", "r²SCAN single point, 34 runs: from 8 s (70 atoms, 6 k-points) to 15 s (70 atoms, 2×2×2 k-mesh) on 16 vCPUs (AMD EPYC), summing to 5.9 min.", "r²SCAN DFPT permittivity and Born charges with their ground state (14 atoms, 80 k-points, further k-points of its own for the field's response): 7 s on 16 vCPUs (AMD EPYC).", "phono3py and FourPhonon, phonon Boltzmann transport with three-phonon scattering and randomly sampled four-phonon processes, after a fit of force constants to given forces (14 atoms, 441 three-phonon q-points): 2.0 min on 16 vCPUs (AMD EPYC).", "Together these used 3.2 vCPU-hours."]}}